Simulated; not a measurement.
{"stack_from_the_bottom_up": "Cu(001) | Ir(001), strained to match atom for atom", "subject": "The electrical resistance and the adhesion of a clean, sharp join of two conductors, as at the floor of a via in a chip's wiring.", "series": ["Sharp joins of Cu and Ir (what changes is their faces or their orientation, and with those the strains of the match)"], "method": {"structure": "Plane-wave PAW r²SCAN in our DFT code, at 0 K, with a smooth cutoff centred on 570 eV and no spin–orbit coupling. The slab has 48 atoms and 28 Å², with vacuum beyond it and a dipole correction. Its crystals share one plane lattice, at which each bulk was relaxed along the normal. Each lead's outer planes keep that bulk's spacing, and the upper ones move as one block. The rest was relaxed with 28 k-points in the plane and 0.2 eV of Gaussian smearing, without spin.", "search": "The learned potentials PET-MAD-XS and PET-MAD proposed forms, in 360 relaxations and short anneals. Those varied each crystal's translation and twin, and the number of each lead's atoms at its face (by whole formula units), which come from or go to its bulk. 2 of 2 independent searches ended within 0.01 J/m² of PET-MAD's lowest. r²SCAN relaxed 1 form, and the lowest that kept both leads' crystals whole is given. The faces, their terminations and orientation, and the repeat were chosen, and not searched. The interfaces were kept sharp, so mixing and reaction weren't tried.", "resistance": "Landauer transmission at zero bias between two semi-infinite perfect crystals, from plane-wave PAW DFT in our DFT code, in r²SCAN, PBEsol, LAK (the meta-GGA of Lebeda, Aschebrock and Kümmel) and PBEsol+SOC (with spin–orbit coupling), all on one structure. The junction's potential comes from a slab of 96 atoms, with about 15 Å or more of each crystal, k-points that span 38 Å or more, a Gaussian smearing of 0.1 eV and no search for lower electronic states. Each crystal's potential comes from a bulk run of its own. The plane waves fade out smoothly around 570 eV in r²SCAN, 360 eV in PBEsol, 570 eV in LAK and 360 eV in PBEsol+SOC. The conductance per area, G, is averaged over the electrons' energies at 300 K, with the atoms at rest, and is summed over 1,538 inequivalent k-points in r²SCAN, which the program refined. With G₁ and G₂ the perfect crystals' ballistic conductances, the specific resistance is 1/G − (1/G₁ + 1/G₂)/2, a formula that takes the arriving electrons' directions to be randomised. 1 fΩ m² is 10⁻¹⁵ Ω m².", "adhesion": "The work of adhesion parts two materials. A bare lead is left with a perfect, pure face, for which any atoms come from or go to its bulk. Each half keeps the stack's plane lattice, and was shaken and relaxed by r²SCAN, with no search for reconstructions. The energies are single points with 60 k-points and 0.15 eV of smearing, extrapolated to none, each with a search for lower electronic states, which tries other magnetic orders in r²SCAN only. PBEsol and RPBE use r²SCAN's structures, scaled evenly to their own mean volume of the two leads."}, "checks_and_errors": {"resistance": "This method missed its lab check. On sharp joins of 27 pairs of elemental metals, the main method differed from the resistances measured in cold, mostly sputtered multilayers by a factor of 1.8 on average, with 16 too high, and several off by over threefold. A magnet counted by a quarter of the sum of its two spins' resistances. Without the 4 pairs that mix most in those samples the mean factor was 1.6. Where two pairs' measurements differ by over 75%, it ordered them rightly 83% of the time. Through a layer of h-BN it was many orders of magnitude under the one measurement, whose transferred sheet may not have been in clean contact. We found no usable measurement for a conducting liner, a residue or a compound's join. As a second code, SIESTA with TBtrans repeated 88 of our smaller junctions in PBEsol, on the same structures and by the same formula. Of those, 53 had a liner or residue, and 81 were drawn at random. It gave no result on 2 more. It hadn't finished 2 more. Our DFT code's whole resistance differed from SIESTA's by a median 1.9%, and by at most 17%.", "adhesion": "Works of adhesion missed our lab check, on 12 similar pairs, nearly all with Cu. Clean cells at 0 K differed from the measurements, most of which were made hot, by 99% of their size on average (10 too high).", "our_tests_of_these_stacks": "In 12 stacks, longer leads with refined k-points moved the resistance by under 4%, but by 9% through graphene. In eight, denser k-points moved the work by under 1%. Relaxing 4 Å more of each lead moved the work by up to 3%, and the resistance by up to 4% in six joins and by 5, 9 and 21% through three crystalline films. In 12 joins drawn at random, a search of twice the effort from another seed found a form over 0.01 J/m² lower once, by 0.02 J/m². Another orientation can change both values far more.", "limits": "A real join is often rough, mixed or contaminated. A small repeat has no widely spaced misfit dislocations, and fixes the crystals' orientation and strain."}, "layers_in_r²SCAN": {"lower Cu": {"crystal": "fcc", "surface_cells": 4, "principal_strains_in_the_plane_percent": [3.8, 3.8], "strain_along_the_normal_percent": -5.7}, "upper Ir": {"crystal": "fcc", "surface_cells": 4, "principal_strains_in_the_plane_percent": [-3.5, -3.5], "strain_along_the_normal_percent": 2.9, "least_angle_between_its_closest_rows_and_those_of_the_crystal_below_deg": 0}, "atoms_added_to_the_lower_and_the_upper_lead's_perfect_face": [0, 0]}, "resistance": {"by_method": {"r²SCAN": {"specific_resistance_fOhm_m2": 0.635, "conductance_per_fOhm_m2": 0.757, "perfect_crystal's_ballistic_conductance_per_fOhm_m2": {"lower Cu": 1.09, "upper Ir": 2.19}, "percent_of_channels_reflected": {"lower Cu": 30.6, "upper Ir": 65.5}, "percent_that_must_reflect_for_want_of_a_channel_at_the_same_wavevector_of_this_cell": {"lower Cu": 0.0, "upper Ir": 50.0}, "program's_estimate_of_the_k_sum's_error_in_the_conductance_percent": 0.6}, "PBEsol": {"specific_resistance_fOhm_m2": 0.638, "conductance_per_fOhm_m2": 0.7569, "perfect_crystal's_ballistic_conductance_per_fOhm_m2": {"lower Cu": 1.09, "upper Ir": 2.21}, "percent_of_channels_reflected": {"lower Cu": 30.9, "upper Ir": 65.8}, "percent_that_must_reflect_for_want_of_a_channel_at_the_same_wavevector_of_this_cell": {"lower Cu": 0.0, "upper Ir": 50.0}, "program's_estimate_of_the_k_sum's_error_in_the_conductance_percent": 0.6}, "LAK": {"specific_resistance_fOhm_m2": 0.655, "conductance_per_fOhm_m2": 0.7422, "perfect_crystal's_ballistic_conductance_per_fOhm_m2": {"lower Cu": 1.09, "upper Ir": 2.16}, "percent_of_channels_reflected": {"lower Cu": 31.7, "upper Ir": 65.6}, "percent_that_must_reflect_for_want_of_a_channel_at_the_same_wavevector_of_this_cell": {"lower Cu": 0.0, "upper Ir": 50.0}, "program's_estimate_of_the_k_sum's_error_in_the_conductance_percent": 0.6}, "PBEsol+SOC": {"specific_resistance_fOhm_m2": 0.693, "conductance_per_fOhm_m2": 0.7167, "perfect_crystal's_ballistic_conductance_per_fOhm_m2": {"lower Cu": 1.09, "upper Ir": 2.05}, "percent_of_channels_reflected": {"lower Cu": 34.4, "upper Ir": 65.0}, "percent_that_must_reflect_for_want_of_a_channel_at_the_same_wavevector_of_this_cell": {"lower Cu": 0.0, "upper Ir": 47.0}, "change_in_the_resistance_on_every_other_k_point_percent": 4.8}}, "range_across_methods_as_percent_of_their_mean": 8.9, "what_it_adds_to_a_via_of_10_by_10_nm_in_r²SCAN_ohm": 6.35, "specific_resistance_if_the_join_scattered_every_electron_at_random_from_r²SCAN's_leads_fOhm_m2": 0.686}, "adhesion": {"lower Cu | upper Ir": {"work_of_adhesion_J_m2": {"r²SCAN": 4.6, "PBEsol": 4.8, "RPBE": 3.62}, "work_functions_of_the_parted_faces_in_r²SCAN_eV": {"lower half": 4.48, "upper half": 5.71}}}, "bonds_and_charges_in_r²SCAN": {"lower Cu | upper Ir": {"spacing_of_the_two_first_layers_A": 1.89, "their_ranges_of_heights_A": [0.0, 0.0], "pairs_of_the_two_materials": {"Cu-Ir": {"shortest_A": 2.65, "within_3.28_A": {"per_nm2": 58.1, "mean_A": 2.65}}}, "atoms_at_the_interface": {"lower Cu": {"Cu": {"atoms": 4, "mean_bader_charge_e": 0.14}}, "upper Ir": {"Ir": {"atoms": 4, "mean_bader_charge_e": -0.16}}}}, "the leads' deeper relaxed planes": {"lower Cu": {"Cu": {"atoms": 12, "mean_bader_charge_e": 0.0}}, "upper Ir": {"Ir": {"atoms": 8, "mean_bader_charge_e": 0.01}}}, "net_bader_charge_e_per_nm2": {"lower Cu": 2.2, "upper Ir": -2.2}}, "structure": {"about": "The relaxed slab. Its first 12 atoms and its next 8 are perfect crystal, which the lower and the upper lead continue.", "cell_A": [[5.2472, 0.0, 0.0], [0.0, 5.2472, 0.0], [0.0, 0.0, 34.0]], "atoms_A": [["Cu", 3.935, 3.935, 9.873], ["Cu", 3.935, 1.312, 9.873], ["Cu", 1.312, 3.935, 9.873], ["Cu", 1.312, 1.312, 9.873], ["Cu", 2.624, 2.624, 8.186], ["Cu", 2.624, 0.0, 8.186], ["Cu", 0.0, 2.624, 8.186], ["Cu", 0.0, 0.0, 8.186], ["Cu", 1.312, 1.312, 6.5], ["Cu", 1.312, 3.935, 6.5], ["Cu", 3.935, 1.312, 6.5], ["Cu", 3.935, 3.935, 6.5], ["Ir", 3.935, 1.312, 24.406], ["Ir", 1.312, 1.312, 24.406], ["Ir", 3.935, 3.936, 24.406], ["Ir", 1.312, 3.936, 24.406], ["Ir", 2.624, 2.624, 26.384], ["Ir", 0.0, 2.624, 26.384], ["Ir", 2.624, 0.001, 26.384], ["Ir", 0.0, 0.001, 26.384], ["Cu", 3.935, 3.935, 16.621], ["Cu", 3.935, 1.312, 16.621], ["Cu", 1.312, 3.935, 16.621], ["Cu", 1.312, 1.312, 16.621], ["Cu", 2.624, 2.624, 14.928], ["Cu", 2.624, 0.0, 14.929], ["Cu", 0.0, 2.624, 14.929], ["Cu", 0.0, 0.0, 14.929], ["Cu", 1.312, 1.312, 13.251], ["Cu", 1.312, 3.935, 13.251], ["Cu", 3.935, 1.312, 13.251], ["Cu", 3.935, 3.935, 13.251], ["Cu", 0.0, 0.0, 11.564], ["Cu", 0.0, 2.624, 11.564], ["Cu", 2.624, 0.0, 11.564], ["Cu", 2.624, 2.624, 11.564], ["Ir", 2.624, 2.624, 18.513], ["Ir", 0.0, 2.624, 18.513], ["Ir", 2.624, 0.0, 18.513], ["Ir", 0.0, 0.0, 18.513], ["Ir", 1.312, 3.935, 20.432], ["Ir", 3.935, 3.935, 20.432], ["Ir", 1.312, 1.312, 20.431], ["Ir", 3.935, 1.312, 20.432], ["Ir", 0.0, 0.0, 22.43], ["Ir", 2.624, 0.0, 22.43], ["Ir", 0.0, 2.624, 22.43], ["Ir", 2.624, 2.624, 22.43]]}, "run_times": ["r²SCAN relaxation of a bulk crystal, in our DFT code, 2 runs (1 atoms): 8 s each on 8 vCPUs (AMD EPYC).", "r²SCAN relaxation of the bulk crystals on their common plane lattice, in our DFT code (1 atoms): 32 s on 8 vCPUs (AMD EPYC).", "search for the stack's forms with the learned potentials PET-MAD-XS and PET-MAD, 2 runs (48 atoms): 117 to 226 s each on 16 vCPUs (AMD EPYC, Intel Xeon).", "r²SCAN relaxation of the stack, in our DFT code (48 atoms): 294 s on 8 vCPUs (AMD EPYC).", "r²SCAN single point, in our DFT code, 3 runs (20 to 48 atoms): 175 to 672 s each on 16 vCPUs (AMD EPYC).", "r²SCAN relaxation of one of the parted halves, in our DFT code, 2 runs (20 to 28 atoms): 30 to 32 s each on 16 vCPUs (AMD EPYC).", "PBEsol relaxation of a bulk crystal, in our DFT code, 2 runs (1 atoms): 5 to 7 s each on 16 vCPUs (AMD EPYC).", "PBEsol single point, in our DFT code, 2 runs (20 to 28 atoms): 87 to 110 s each on 16 vCPUs (AMD EPYC).", "RPBE relaxation of a bulk crystal, in our DFT code, 2 runs (1 atoms): 7 to 8 s each on 16 vCPUs (AMD EPYC).", "RPBE single point, in our DFT code, 2 runs (20 to 28 atoms): 87 to 146 s each on 16 vCPUs (AMD EPYC).", "PBEsol single point, in our DFT code (48 atoms): 20 s on one H200.", "RPBE single point, in our DFT code (48 atoms): 21 s on one H200.", "r²SCAN transmission in our DFT code, 2 runs (96 atoms): 39 to 126 s each on one H200.", "PBEsol transmission in our DFT code, 2 runs (96 atoms): 38 to 124 s each on one H200.", "LAK transmission in our DFT code, 2 runs (96 atoms): 39 to 130 s each on one H200.", "PBEsol+SOC transmission in our DFT code (96 atoms): 120 s on one H200."]}